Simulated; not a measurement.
{"formula": "CaLaPt8B2", "space_group": "P6/mmm", "property": "plasma frequency and Fermi velocity", "method": {"name": "r²SCAN", "program": "The DFT code and BoltzTraP2 26.3.1", "known_error": "In our tests on 28 metals, its plasma frequencies missed the measured ones by 13% in the median and were mostly too high, most of all in the magnets Fe and FeSn, at 1.7 and 2.6 times the measured."}, "notes": ["BoltzTraP2 interpolated the bands from 549 irreducible k-points. The sums over the Fermi surface are at 300 K, without spin–orbit coupling. The plasma frequency is Drude's, unscreened. All electrons are taken to have one mean free path λ, which isn't calculated. Correlations that make electrons heavier are left out."], "values": {"plasma_frequency_eV": 3.89, "rms_fermi_velocity_1e5_m_per_s": 5.27, "resistivity_times_mean_free_path_1e-16_ohm_m2": 18.7, "lowest_plasma_frequency_eV": 3.38, "highest_plasma_frequency_eV": 4.75, "resistivity_times_mean_free_path_along_best_axis_1e-16_ohm_m2": 13.7, "resistivity_times_mean_free_path_along_worst_axis_1e-16_ohm_m2": 22.8}, "structure": {"cell": {"a": 5.487, "c": 7.623}, "sites": [["Ca", "1a", 0, 0, 0], ["La", "1b", 0, 0, 0.5], ["Pt", "2c", "1/3", "2/3", 0], ["Pt", "6i", 0.5, 0, 0.2993], ["B", "2d", "1/3", "2/3", 0.5]], "relaxed_in": "r²SCAN", "starting_structure": "a calculated one from the Open Quantum Materials Database"}, "ground_state": {"method": "r²SCAN", "program": "dft", "energy_above_hull_meV_per_atom": 84, "magnetic_order": "none"}, "notes_on_the_results": {"notes": ["The plasma frequency is 3.38 eV in the ab plane and 4.75 along c, with a root mean square of 3.89. On their own k-mesh, these sums have 0.35 states per eV and atom at the Fermi level.", "The resistivity times λ is 22.8 × 10⁻¹⁶ Ω m² in the ab plane and 13.7 along c, with a harmonic mean of 18.7.", "The remaining notes are on the crystal's structure and ground state.", "The crystal lies 84 meV per atom above another structure of this formula, one from OQMD in space group P6/mmm too but with its atoms arranged differently."]}, "run_times": {"this_property": ["r²SCAN single point with band energies (12 atoms, 245 k-points, bands at 48 k-points): 19 s on 4 vCPUs (Intel Xeon).", "r²SCAN single point with band energies, 6 runs (12 atoms, 245 k-points): from 15 s (bands at 95 k-points) to 32 s (bands at 320 k-points) on 16 vCPUs (Intel Xeon), summing to 2.2 min.", "BoltzTraP2, band interpolation and Boltzmann transport, 4 runs (12 atoms, 8 bands): from 6 s (48 irreducible k-points) to 9 s (549 irreducible k-points) on 4 vCPUs (AMD EPYC), summing to 27 s.", "Together these used 38 vCPU-minutes."]}}